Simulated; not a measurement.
{"formula": "AuSc4TeSe2", "space_group": "P2/m", "property": "relaxed structure and formation energy", "method": {"name": "r²SCAN", "program": "our DFT code", "known_error": "On compounds other than oxides and halides in our tests, it missed measured formation enthalpies by 0.06 eV per atom and volumes by 1.6% on average. Its competing phases and elements may have used any of our builds. Put on one zero, their energies agreed within 0.13 meV per atom in nine of ten, but about one magnetic run in fifty ended in another state."}, "notes": ["A learned potential took the relaxation's first steps, and DFT finished it. No distortion of lower symmetry was looked for, except any that an order of spins or orbitals brings, so the crystal may be unstable against one.", "The values with spin–orbit coupling rest on a further run, with no atom moved. All the others leave it out. In our tests on six compounds, our DFT code and VASP differed by 0.01 eV per atom on average in the coupling's effect on the formation energy.", "The hull is built from a list of measured and predicted phases of these elements, in the same method. Most of those were relaxed by a learned potential and then loosely by DFT, which in a few left the potential's cell as it was.", "In our tests the cohesive energies of 22 transition metals missed by 0.4 eV per atom on average, and a compound carries its elements' errors in proportion.", "The states at the Fermi level are averaged over about 0.1 eV.", "A label such as Sc1 counts that element's sites, in the structure's order.", "Our list of phases has no other structure of this formula, so none was compared."], "structure": {"cell": {"a": 6.827, "b": 3.855, "c": 7.035, "beta": 108.05}, "sites": [["Au", "1a", 0, 0, 0], ["Sc", "2m", 0.2282, 0, 0.7342], ["Sc", "2n", 0.2382, 0.5, 0.2534], ["Te", "1e", 0.5, 0.5, 0], ["Se", "1f", 0, 0.5, 0.5], ["Se", "1g", 0.5, 0, 0.5]], "relaxed_in": "r²SCAN", "before_relaxation": {"source": "a calculated one from the Alexandria database", "space_group": "P2/m", "cell": {"a": 6.813, "b": 3.864, "c": 7.065, "beta": 107.92}, "sites": [["Au", "1a", 0, 0, 0], ["Sc", "2m", 0.2309, 0, 0.73], ["Sc", "2n", 0.243, 0.5, 0.2591], ["Te", "1e", 0.5, 0.5, 0], ["Se", "1f", 0, 0.5, 0.5], ["Se", "1g", 0.5, 0, 0.5]]}}, "values": {"formation_energy_eV_per_atom": -1.399, "energy_above_hull_meV_per_atom": 80, "cohesive_energy_eV_per_atom": 4.76, "band_gap_eV": 0.0, "states_at_fermi_level_per_eV_per_atom": 0.58, "unenhanced_sommerfeld_coefficient_mJ_per_K2_per_mol_of_atoms": 1.36, "density_g_per_cm3": 6.25, "volume_Å3_per_atom": 22.01, "magnetic_order": "none", "formation_energy_with_spin_orbit_eV_per_atom": -1.411, "band_gap_with_spin_orbit_eV": 0.0, "states_at_fermi_level_with_spin_orbit_per_eV_per_atom": 0.55, "dimensions_of_bonding": 3, "is_polar": false, "nearest_neighbours_Å": {"Sc–Se": 2.7, "Au–Sc": 2.78, "Sc–Te": 2.89}, "neighbours": {"Au": "6 Sc at 2.78 Å [octahedron, angles 85 to 95°]", "Sc1": "3 Se (2 at 2.70 and 1 at 2.84 Å), 1 Au at 2.78 Å and 2 Te at 2.92 Å", "Sc2": "3 Se (1 at 2.72 and 2 at 2.83 Å), 2 Au at 2.78 Å and 1 Te at 2.89 Å [ScSe₃Te, with angles of 86, 89, 90 and 179°]", "Te": "6 Sc (2 at 2.89 and 4 at 2.92 Å)", "Se1": "6 Sc (4 at 2.70 and 2 at 2.72 Å)", "Se2": "6 Sc (4 at 2.83 and 2 at 2.84 Å)"}, "shortest_distances_of_other_pairs_Å": {"Sc–Sc": 3.75, "Au–Au": 3.86}, "lowest_mixture_of_other_formulas": [{"formula": "Sc2TeSe", "space_group": "P6_3/mmc", "share_of_atoms": 0.5, "formation_energy_eV_per_atom": -1.611, "structure_is_by_analogy": true}, {"formula": "ScSe", "space_group": "P6_3/mmc", "share_of_atoms": 0.25, "formation_energy_eV_per_atom": -1.836, "structure_is_by_analogy": true}, {"formula": "ScAu", "space_group": "Cmcm", "share_of_atoms": 0.25, "formation_energy_eV_per_atom": -0.86, "structure_is_by_analogy": true}], "energy_above_that_mixture_meV_per_atom": 80}, "notes_on_the_results": {"notes": ["Through its 2 Te and 3 Se, Sc1 shares edges with 8 Sc, and corners with 9 Sc (Sc–Se/Te–Sc 88 to 180°). Through its 1 Te and 3 Se, Sc2 shares edges with 5 Sc, and corners with 10 Sc (Sc–Se/Te–Sc 86 to 180°). That count leaves out Au.", "The formation energy is relative to fcc Au, hcp Sc (ferromagnetic in r²SCAN, unlike the real metal; the moments lower that metal by about 40 meV per Sc atom), trigonal Te and trigonal Se.", "The ScSe in the mixture lies 33 meV per atom below a measured form, which is in space group Fm-3m (COD 1537916).", "The ScAu in the mixture lies 5 meV per atom below a measured form, which is in space group Pm-3m (COD 1510291).", "No lower state came from starting with parallel or opposed spins."]}, "run_times": {"relaxation_and_ground_state": ["The learned potential PET-MAD, first guess at the structure, which DFT may not use (8 atoms): 13 s on 4 vCPUs (AMD EPYC).", "Our DFT code, r²SCAN single point, 9 runs (8 atoms): from 9 s (200 k-points, light settings) to 28 s (200 k-points, spin-polarised, light settings) on 4 vCPUs, summing to 3.0 min.", "Our DFT code, r²SCAN single point, 3 runs: from 12 s (8 atoms, 490 k-points) to 19 s (16 atoms, 120 k-points, spin-polarised, light settings) on 16 vCPUs (AMD EPYC), summing to 49 s.", "Our DFT code, r²SCAN relaxation (8 atoms, 240 k-points, 5 steps): 14 s on 16 vCPUs (AMD EPYC).", "Our DFT code, r²SCAN single point with band energies (8 atoms, 250 k-points, bands at 354 k-points): 15 s on 16 vCPUs (AMD EPYC).", "Our DFT code, r²SCAN single point with density of states (8 atoms, 96 k-points, 768-point k-mesh for the density of states): 8 s on 16 vCPUs (AMD EPYC).", "Our DFT code, r²SCAN+SOC single point with density of states (8 atoms, 96 k-points, 768-point k-mesh for the density of states): 33 s on 16 vCPUs (AMD EPYC).", "Together these used 45 vCPU-minutes."]}}